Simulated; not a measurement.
{"formula": "KCeMgBr6", "space_group": "P-31c", "property": "orbital make-up of the electronic states", "method": {"name": "r²SCAN+U (U = 1 eV on Ce), with Löwdin's projections of the states", "program": "dft", "known_error": "We haven't tested it with a U on an f shell, and without a U another choice of orbitals often changes a share by 10 to 60% of itself, and typically moves a centre by 0.1 eV, or by 0.3 for an early metal's d and 0.7 for a metal's p."}, "notes": ["The DFT code projects the states on free atoms' orbitals, made orthogonal by Löwdin's method, and our own script averages over energy, so counts and shares are approximate.", "A shell's centre is the mean energy of the middle 80% of its filled states, over all its element's atoms, and its marks are the means around their 10% and 90% points. Its count includes its share of the bonds, so a formally empty shell has one too.", "Energies are from the valence-band top, and states are counted down to −12 eV, or −17 for K 3p, Ce 5d and Br 4p. A shell may have gaps between its marks, so its centre is a mean and needn't be a level. Weight in a distant band can pull a mark far out, and the centre too.", "The U lowers the filled states of the shell that it acts on and raises the empty ones, so these figures depend on its size.", "The shares of the highest filled and the lowest empty state are means over any states that are degenerate with them. Those within 0.3 eV can differ, since a flatter band nearby can outweigh that state.", "The rest of the states lies in shells that aren't named, such as most elements' outer s, or in no orbital, as between the atoms. Most metals' empty p shells aren't projected on, so their neighbours' counts and shares take in part of that weight.", "The d shell of Ce is wide enough to take in part of the neighbours' states, so its weight in the filled states can be too high.", "These states are calculated without spin–orbit coupling, which would split Br 4p and Ce 4f.", "The remaining notes are on the crystal's structure and ground state.", "In our tests on UO₂, CeO₂ and CeF₃, the gap in r²SCAN+U was about 1 to 3 eV too narrow (against the measured gaps in Chen and Kaltsoyannis, J. Phys. Chem. C 126, 11426, 2022; Lukens et al., Chemical Science, 2023; and Itoh et al., Journal of Luminescence, 2009).", "r²SCAN+U can choose the wrong magnetic order, or give one to a crystal that really has none."], "caution": "The crystal's structure or ground state is in some doubt; see the notes after the results.", "values": {"filled_shells": {"K 3p": {"electrons_per_atom": 6.0, "centre_eV": -13.08, "lower_mark_eV": -13.1, "upper_mark_eV": -13.1}, "Ce 5d": {"electrons_per_atom": 1.6, "centre_eV": null, "lower_mark_eV": null, "upper_mark_eV": -1.9}, "Ce 4f": {"electrons_per_atom": 1.2, "centre_eV": -0.13, "lower_mark_eV": -1.8, "upper_mark_eV": 0.0}, "Br 4p": {"electrons_per_atom": 5.5, "centre_eV": -2.33, "lower_mark_eV": -3.4, "upper_mark_eV": -1.5}}, "shares_within_0.3_eV_of_the_valence_band_top_percent": {"Ce 4f": 100}, "shares_within_0.3_eV_of_the_conduction_band_bottom_percent": {"Ce 4f": 96, "Br 4p": 3, "the rest": 1}, "shares_of_the_highest_filled_state_percent": {"Ce 4f": 100}, "shares_of_the_lowest_empty_state_percent": {"Ce 4f": 96, "Br 4p": 2, "Ce 5d": 1, "the rest": 1}, "other_spins_edge_below_the_valence_band_top_eV": 1.4, "other_spins_edge_above_the_conduction_band_bottom_eV": 0.84, "top_and_bottom_have_opposite_spins": false}, "structure": {"cell": {"a": 7.28, "c": 14.119}, "sites": [["K", "2b", 0, 0, 0], ["Ce", "2c", "1/3", "2/3", 0.25], ["Mg", "2d", "2/3", "1/3", 0.25], ["Br", "12i", 0.0241, 0.3778, 0.6376]], "relaxed_in": "r²SCAN+U (U = 1 eV on Ce)", "starting_structure": "a calculated one from the Alexandria database"}, "ground_state": {"method": "r²SCAN+U", "program": "dft", "energy_above_hull_meV_per_atom": 31, "magnetic_order": "ferromagnetic", "kind_of_order_is_decided_in_this_method": false}, "notes_on_the_results": {"notes": ["Part of Ce 5d lies far down, among the s bands, which pull its lower mark down to −14.2 eV, and can pull its centre too, which comes out at −3.96 eV, so neither is given as a value.", "The highest energy at which K 3p holds most of the states is −13.00 eV, and the next band begins 8.75 eV above that.", "The remaining notes are on the crystal's structure and ground state.", "The magnetic order is undecided, since the lowest states are too close to rank with confidence. The spins lie 7.3 Å or more apart and hardly couple, so they would be paramagnetic at all but the lowest temperatures.", "The electrons with a U may settle in several states, and this is the lowest that a search found in this cell."]}, "run_times": {"this_property": ["r²SCAN+U single point with density of states (18 atoms, 48 k-points, 324-point k-mesh for the density of states, spin-polarised): 83 s on 16 vCPUs (Intel Xeon)."]}}